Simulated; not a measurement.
{"formula": "Na3ScSb2Te6", "space_group": "C2/m", "property": "band gap", "method": {"name": "HSE06, without phonons or spin–orbit coupling, but for the values that name the coupling", "program": "dft", "known_error": "In our tests on 150 semiconductors to which it gave 1 to 4 eV, HSE06 missed the measured gap by 0.3 eV on average, and was up to about 1 eV too narrow in ionic ones."}, "notes": ["HSE06's band edges were sought on its k-mesh, at points where the ground state's bands lie at or near their edges, and where its own levels pointed to a narrower gap. So a place that symmetry doesn't fix is usually taken from those bands, and is only rough.", "The change that spin–orbit coupling makes to the gap is from HSE06 made self-consistent with it.", "In our tests on 16 gaps under 4 eV, HSE06 with the coupling was 0.2 eV narrower than measured on average, and it can be 1 eV narrower in an ionic crystal.", "Coordinates of k are in the reciprocal axes of the conventional cell."], "structure": {"cell": {"a": 7.519, "b": 13.026, "c": 7.829, "beta": 108.68}, "sites": [["Na", "2a", 0, 0, 0], ["Na", "4g", 0, 0.3248, 0], ["Sc", "2d", 0, 0.5, 0.5], ["Sb", "4h", 0, 0.1654, 0.5], ["Te", "4i", 0.2545, 0, 0.7308], ["Te", "8j", 0.2368, 0.3387, 0.7276]], "relaxed_in": "r²SCAN+rVV10", "starting_structure": "a calculated one from the Alexandria database"}, "values": {"band_gap_eV": 1.58, "gap_type": "indirect", "valence_top_at": "zone-boundary point k = (0, 1, 0)", "conduction_bottom_at": "near k = (0.17, 0.5, −0.17)", "least_direct_gap_eV": 1.79, "least_direct_gap_at": "zone-boundary point k = (0, 1, 0)", "band_gap_with_spin_orbit_eV": 1.47, "least_direct_gap_with_spin_orbit_eV": 1.66}, "ground_state": {"method": "r²SCAN+rVV10", "program": "dft", "energy_above_hull_meV_per_atom": 0, "band_gap_eV": 1.29, "band_gap_with_spin_orbit_eV": 1.19, "magnetic_order": "none"}, "notes_on_the_results": {"notes": ["At their nearest, the two edges' k-points lie 0.29 Å⁻¹ apart."]}, "run_times": {"this_property": ["HSE06 single point with band energies, 2 runs (12 atoms): 18 s (36 k-points, bands at 7 k-points) and 26 s (18 k-points, bands at 2 k-points) on 16 vCPUs.", "HSE06+SOC single point with band energies (12 atoms, 18 k-points, bands at 2 k-points): 1.8 min on 32 vCPUs (Intel Xeon).", "Together these used 69 vCPU-minutes."]}}